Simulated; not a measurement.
{"step": "SiH3CH3* → SiH2CH3* + H*", "covered_by": "CH2CHCH2*, 2 in the cell, or 1.7 a nm²", "face": "NiSi(111)", "about": "Part of a network of reactions for the thermal atomic layer deposition of NiSi on itself. The slab was cut from the crystal at rev-vdW-DF2's lattice (a = 5.156, b = 3.364, c = 5.600 Å), and is 8.2 Å thick, with its lowest 57% of atoms held and Ni and Si outermost. In rev-vdW-DF2 it had the lowest surface energy, by only 1 to 3%, of 39 endings of 9 low-index faces that aren't polar, each in its smallest cell, at chemical potentials midway between those of the film's equilibria with its two neighbouring solids. In rev-vdW-DF2's tests of this slab with Cl, CO and an adatom, a finer k-mesh than the energies' moved an energy of adsorption by up to 0.01 eV (0.8%), a wider cell (where the site was the same) by 0.009 eV (0.7%), and more held layers by 0.03 eV (2.3%), where the percentages are of those energies' mean size.", "method": "Plane-wave PAW DFT in our DFT code. rev-vdW-DF2 made the structures and vibrations, from starts that learned potentials proposed, and r²SCAN+rVV10, optB88-vdW and RPBE are single points on those structures. optB88-vdW is close kin to rev-vdW-DF2, so their agreement shows little. RPBE has no dispersion, so it binds large fragments too weakly, to the slab and to each other. A star marks what is adsorbed. Energies are electronic, with no zero-point energy unless they say so. PET-MAD ran with D3 dispersion. The slab is Ni42Si48, with its lowest 51 atoms held, in a cell of 1.16 nm² by 25 Å, with a dipole correction. Its k-mesh is 2×2 shifted for structures and 3×3 shifted for energies, which are extrapolated from a Gaussian smearing of 0.2 eV. Each energy had a search for lower electronic states. rev-vdW-DF2's also tested for a magnet, and the other methods have spin only where it found one. In a bond or a structure the slab's atoms are marked (s) and the layer's (l), and z is from the slab's highest atom under the layer alone. Atoms count as bonded within 1.22 times the sum of their covalent radii plus 0.1 Å, and hollows of different stacking aren't told apart. Wavenumbers are with the slab held still, so by the reduced mass the stretch of a bond to one of its atoms is too low, by up to about half where that atom is much the lighter. The layer is held still too, so the stretch of a heavy atom's bond to one of its light atoms can be several times too low. The layer's copies are spectators, and whatever the equation names is added to them. Every structure has that same count, which stay whole on the slab but are arranged anew, and its energy is taken against the layer alone, as its own search arranged it, which needn't be the lowest way. What is added can squeeze the spectators into the rest of a small cell, which can cost more than on a wide face at this coverage. Only a metal atom that is added, bare or in a complex, may bond to spectators, and not if one of its ligands is their like. Any other bond to one counts as another species, and so as another step. Whether such a layer would form, or last at a process's temperature, isn't tested here. Each reactant and product is at its lowest found, in a cell of its own with the whole layer. But SiH3CH3* was sought by landing the free molecule, so a lower form may lie behind a barrier. A path may pass through such a form, and the values still count from the given one.", "the_layer_alone_in_rev-vdW-DF2": {"copies_by_their_bonds": {"C to 1 Si (×3)": 2}}, "search": "The learned potential PET-MAD began 18 scans and 40 guesses with the bonds half made, tried tops in 144 further arrangements of the spectators, and refined the lowest. DFT tried 3 of its lowest paths, and a lower one may exist. Moves between sites, of the spectators too, are taken to be faster than the step.", "known_errors": ["Against 15 barriers of small molecules on Ru, Rh, Ir and NiAl, derived from measurements (three are those of functionals that match molecular beams, one of them RPBE), the mean absolute error was 0.41 eV (46% of the mean size) in rev-vdW-DF2, 0.50 (55%) in r²SCAN+rVV10, 0.35 (39%) in optB88-vdW and 0.16 (18%) in RPBE. On average rev-vdW-DF2 put the 7 from the gas 0.56 eV (77%) too low, the 5 splittings on the surface 0.29 eV (31%) too low and the 3 recombinations 0.28 eV (22%) too high. In rev-vdW-DF2, 29 differences between them of over 0.2 eV (0.87 on average) were 58% off, and 86% had the right sign. So rev-vdW-DF2 missed our pass mark (0.2 eV and 25%, with differences under 50% off and 85% right in sign). RPBE met it. Trends between faces are barely tested. No measured case had a halogen, a precursor or a large ligand, or was on Mo or a silicide.", "That check is of clean faces. Among spectators only two values were checked, water's binding among O on Ru and CO's barrier to burning among O on Rh (with 0.44 of a layer, against the measured 0.5), and the mean absolute error was 0.18 eV (20% of the mean size) in rev-vdW-DF2, 0.33 (37%) in r²SCAN+rVV10, 0.18 (21%) in optB88-vdW and 0.27 (30%) in RPBE. These are too few for a pass.", "A lower arrangement may exist. A fragment that is no step's reactant has seldom had such a start.", "Of 161 random states and tops on covered faces, a search twice as long from another seed found one lower by over 0.1 eV for 29 (18%), by 1.12 eV at most, and only a higher one for 25. It found one for 1 of the 2 that had none.", "In 14 random cases with no spin in the narrower cells, VASP's r²SCAN+rVV10 gave the saddles' heights over their two ends within 0.008 eV of this program's on average (1.0% of their mean size), and 0.04 eV at worst."], "outcome": "The top is a saddle that was converged on DFT's forces, with a negative curvature along its mode. DFT relaxations from its two sides gave the structures before and after it. Those could stop at 0.05 eV/Å, so either may be a shelf and no true minimum.", "top_above_the_reactants_eV": {"covered": {"rev-vdW-DF2": 0.03, "r²SCAN+rVV10": -0.07, "optB88-vdW": 0.15, "RPBE": 0.22, "range": "0.29 eV, 247% of their mean size (0.22 eV without RPBE)"}, "clean": {"rev-vdW-DF2": 0.18, "r²SCAN+rVV10": 0.12, "optB88-vdW": 0.28, "RPBE": 0.33}}, "top_above_the_free_molecule_eV": {"covered": {"rev-vdW-DF2": -0.33, "r²SCAN+rVV10": -0.45, "optB88-vdW": -0.26, "RPBE": 0.44, "range": "0.89 eV, 241% of their mean size (0.19 eV without RPBE)", "signs": "differ, but only by RPBE's"}, "clean": {"rev-vdW-DF2": -0.2, "r²SCAN+rVV10": -0.3, "optB88-vdW": -0.13, "RPBE": 0.48}}, "top_above_the_products_eV": {"covered": {"rev-vdW-DF2": 1.21, "r²SCAN+rVV10": 1.3, "optB88-vdW": 1.34, "RPBE": 1.34, "range": "0.13 eV, 10% of their mean size (0.13 eV without RPBE)"}, "clean": {"rev-vdW-DF2": 1.38, "r²SCAN+rVV10": 1.51, "optB88-vdW": 1.48, "RPBE": 1.48}}, "reaction_energy_eV": {"covered": {"rev-vdW-DF2": -1.18, "r²SCAN+rVV10": -1.36, "optB88-vdW": -1.18, "RPBE": -1.13, "range": "0.23 eV, 19% of their mean size (0.18 eV without RPBE)", "signs": "agree"}, "clean": {"rev-vdW-DF2": -1.2, "r²SCAN+rVV10": -1.39, "optB88-vdW": -1.19, "RPBE": -1.16}}, "rise_of_the_top_from_the_clean_face_eV": {"rev-vdW-DF2": -0.13, "r²SCAN+rVV10": -0.15, "optB88-vdW": -0.13, "RPBE": -0.04, "range": "0.11 eV, 98% of their mean size (0.02 eV without RPBE)", "signs": "agree"}, "entrance": "PET-MAD pressed the molecule through the layer onto the slab and lifted it off in several ways, and DFT relaxed only the highest point of the lowest one or two, with the height of its centre held and springs that keep its bonds from stretching far, which can raise it. A point whose layer then moved by over 0.8 Å is passed over, so the easiest way in may be lower. It lay 3.3 Å from the slab, and at -0.22 eV against the free molecule in rev-vdW-DF2. So no clear barrier over the gas was seen, but the potential may hide one further in.", "rates": {"about": "By transition-state theory, at kT/h over the highest in free energy of the top and the two sides, with no tunnelling, diffusion or count of equivalent paths. Where two fragments meet, a constant is per site, and is to be multiplied by both coverages. The adsorbate's atoms vibrate harmonically on a rigid slab, with imaginary modes and those under 50 cm⁻¹ raised to that, which understates the entropy of what is loosely bound. They leave out the layer's own vibrations and the entropy of its arrangements.", "°C": [200, 300, 400], "forward": {"rev-vdW-DF2_zero_point_change_to_the_top_eV": -0.04, "rev-vdW-DF2_prefactor_over_the_top_at_300_°C_per_s": "3.3e+11", "log10_rate_constant_per_s": {"rev-vdW-DF2": [11.6, 11.6, 11.6], "r²SCAN+rVV10": [12.6, 12.4, 12.3], "optB88-vdW": [10.2, 10.5, 10.6], "RPBE": [9.6, 9.9, 10.2], "range": [3.0, 2.5, 2.1], "range_without_RPBE": [2.4, 1.9, 1.7]}}, "backward": {"rev-vdW-DF2_zero_point_change_to_the_top_eV": -0.04, "rev-vdW-DF2_prefactor_over_the_top_at_300_°C_per_s": "7.1e+12", "log10_rate_constant_per_s": {"rev-vdW-DF2": [0.4, 2.6, 4.1], "r²SCAN+rVV10": [-0.6, 1.8, 3.5], "optB88-vdW": [-1.0, 1.5, 3.2], "RPBE": [-1.0, 1.4, 3.2], "range": [1.4, 1.2, 0.9], "range_without_RPBE": [1.4, 1.1, 0.9]}}, "from_the_gas": {"about": "Of an ideal gas that is trapped at every collision, and then either leaves or takes this step, on 15 sites a nm². It assumes a free way to where the path begins, which may be a ready hole in the layer, so the real chance may be orders of magnitude lower.", "collisions_per_site_and_s_at_10_Pa": [12000.0, 11000.0, 10000.0], "log10_chance_per_collision_if_the_way_in_is_free": {"rev-vdW-DF2": [-0.2, -0.4, -0.6], "r²SCAN+rVV10": [0.0, -0.1, -0.1], "optB88-vdW": [-0.5, -0.8, -1.0], "RPBE": [-7.8, -6.9, -6.2], "range": [7.8, 6.8, 6.1], "range_without_RPBE": [0.5, 0.7, 0.9]}}}, "in_rev-vdW-DF2": {"apart": {"SiH3CH3*": "no bond to the slab", "SiH2CH3*": "Si to 1 Si", "H*": "H to 1 Si"}, "along_the_path": {"before": {"eV_against_the_top_on_the_structures_mesh": -0.01, "parting_Si5–H8_Å": 1.75, "bonded": "Si to 1 Ni; H to 1 Ni"}, "top": {"eV_against_the_top_on_the_structures_mesh": 0.0, "parting_Si5–H8_Å": 2.0, "bonded": "Si to 1 Ni and 1 Si; H to 1 Ni"}, "after": {"eV_against_the_top_on_the_structures_mesh": -0.12, "parting_Si5–H8_Å": 2.83, "bonded": "Si to 1 Ni and 1 Si; H to 1 Ni and 1 Si"}}, "at_the_top": {"bonds_to_the_slab_Å": {"Si5–Ni(s)": [2.37], "Si5–Si(s)": [2.91], "H8–Ni(s)": [1.49]}, "own_bonds_Å": {"C1–H2": 1.1, "C1–H3": 1.1, "C1–H4": 1.1, "C1–Si5": 1.89, "Si5–H6": 1.5, "Si5–H7": 1.51}, "bader_charge_e": -0.03, "bader_charges_e": {"C1": -0.69, "H2": 0.0, "H3": 0.01, "H4": 0.01, "Si5": 2.15, "H6": -0.66, "H7": -0.66, "H8": -0.2}, "work_function_eV": {"the_layer_alone": 4.2, "with_it": 4.13}, "wavenumbers_cm-1": "210i 55 74 94 137 190 258 447 502 619 658 687 837 857 901 1228 1401 1408 1916 2033 2083 2936 3010 3015", "to_the_nearest_spectators_Å": ["H8–C(l) 2.54", "H3–H(l) 2.75"], "structure_Å": "C1 0.00 0.00 3.22; H2 0.96 -0.52 3.38; H3 0.21 0.98 2.77; H4 -0.46 0.17 4.21; Si5 -1.16 -1.04 2.15; H6 -1.24 -2.39 2.82; H7 -2.55 -0.47 2.26; H8 0.43 -1.42 1.00; Ni(s) -0.57 -1.45 -0.10; Si(s) -1.06 0.79 -0.10; C(l) 1.81 -3.48 1.53; H(l) 2.77 0.88 1.77"}}, "notes": ["Where a top lies below the reactants or the products, the barrier is only the rise to the higher of those.", "In RPBE the reactant lies above the free molecule at this structure, so barriers and rates from that state mean little there."], "run_times": ["a search for a fragment's layers with the learned potential PET-MAD (154 atoms): 4,420 s on 16 vCPUs (AMD EPYC).", "anneals by molecular dynamics, and relaxations with a learned potential, and not DFT (106 atoms): 54 s on one shared H100.", "relaxations with a learned potential, and not DFT (106 atoms): 1 s on one shared H100.", "rev-vdW-DF2 relaxation of a slab in our DFT code, 3 runs (106 atoms): 78 to 127 s each on 16 vCPUs (AMD EPYC).", "rev-vdW-DF2 single point on a slab in our DFT code, with a search for lower electronic states, 4 runs (106 to 114 atoms): 37 to 437 s each on 16 vCPUs (AMD EPYC, Intel Xeon).", "a search for a fragment's poses with the learned potential PET-MAD (98 atoms): 425 s on 16 vCPUs (AMD EPYC).", "a search for a step's saddles with the learned potential PET-MAD, 2 runs (98 to 114 atoms): 1,484 to 2,293 s each on 16 vCPUs (AMD EPYC, Intel Xeon).", "a search for a fragment's poses among spectators with the learned potential PET-MAD (114 atoms): 807 s on 16 vCPUs (Intel Xeon).", "rev-vdW-DF2 search for a saddle and its ends in our DFT code, with the learned potential PET-MAD choosing the steps (114 atoms): 1,696 s on 16 vCPUs (Intel Xeon).", "r²SCAN+rVV10 single point on a slab in our DFT code, with a search for lower electronic states, 2 runs (106 to 114 atoms): 155 to 218 s each on 16 vCPUs (AMD EPYC, Intel Xeon).", "optB88-vdW single point on a slab in our DFT code, with a search for lower electronic states, 2 runs (106 to 114 atoms): 78 to 116 s each on 16 vCPUs (AMD EPYC, Intel Xeon).", "RPBE single point on a slab in our DFT code, with a search for lower electronic states, 2 runs (106 to 114 atoms): 62 to 63 s each on 16 vCPUs (AMD EPYC, Intel Xeon).", "rev-vdW-DF2 force constants of an adsorbate by finite differences in our DFT code, 2 runs (114 atoms): 524 to 568 s each on 16 vCPUs (Intel Xeon)."]}